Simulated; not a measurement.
{"formula": "Ba4As2IBr", "space_group": "P2/m", "property": "spin–orbit splittings at the band edges", "method": {"name": "r²SCAN with spin–orbit coupling", "program": "dft", "known_error": "In our tests on 11 semiconductors with no atom heavier than tellurium, r²SCAN's split-off energies were typically 5% under the measured ones (in Carrier and Wei, arXiv:cond-mat/0403409), while its gaps are usually too narrow, and its spin splittings have had only one test against measurement (Sakano et al., arXiv:1205.3005)."}, "notes": ["The bands, and so the gap, were made self-consistent with spin–orbit coupling, with no atom moved.", "The crystal has an inversion, which with time reversal keeps every level twofold, so no band's spins are split.", "Coordinates of k are in the reciprocal axes of the conventional cell.", "The remaining notes are on the crystal's structure and ground state.", "The gap in r²SCAN+rVV10 is typically 20 to 30% too narrow, by our tests."], "caution": "Some of these results are doubtful; see the notes after them.", "values": {"r²SCAN_gap_without_the_coupling_eV": 1.36, "r²SCAN_gap_with_the_coupling_eV": 1.34, "valence_top_at": "Γ", "conduction_bottom_at": "zone-boundary point k = (0.5, 0.5, −0.5)", "valence_spin_splitting_meV": 0, "valence_spin_splitting_coefficient_α_eV_Å": 0, "conduction_spin_splitting_meV": 0, "conduction_spin_splitting_coefficient_α_eV_Å": 0}, "structure": {"cell": {"a": 8.293, "b": 4.787, "c": 8.476, "beta": 109.05}, "sites": [["Ba", "2m", 0.2664, 0, 0.7892], ["Ba", "2n", 0.2413, 0.5, 0.2137], ["As", "1a", 0, 0, 0], ["As", "1e", 0.5, 0.5, 0], ["I", "1f", 0, 0.5, 0.5], ["Br", "1g", 0.5, 0, 0.5]], "relaxed_in": "r²SCAN+rVV10", "starting_structure": "a calculated one from the Alexandria database"}, "ground_state": {"method": "r²SCAN+rVV10", "program": "dft", "energy_above_hull_meV_per_atom": 7, "magnetic_order": "none"}, "notes_on_the_results": {"notes": ["Without the coupling, the valence edge at Γ has three levels within 143 meV. With it, the second pair of levels there lies 81 meV lower than the first, and the third 192 meV lower. The closest fit to one threefold level has a split-off energy of 119 meV. That doesn't count as a value, since without the coupling another level lies only 9.3 meV beyond them, and may be among those pairs.", "Without the coupling, the conduction edge isn't a threefold level that lies clear of the other bands, so it gets no split-off energy."]}, "run_times": {"this_property": ["r²SCAN single point, 2 runs (8 atoms): 12 s (32 k-points) and 24 s (120 k-points) on 4 vCPUs (Intel Xeon).", "r²SCAN single point with band energies (8 atoms, 32 k-points, bands at 88 k-points): 11 s on 16 vCPUs (Intel Xeon).", "r²SCAN single point with band energies (8 atoms, 32 k-points, bands at 19 k-points): 25 s on 4 vCPUs (Intel Xeon).", "r²SCAN+SOC single point with band energies (8 atoms, 32 k-points, with a search for the band edges over many further k-points): 22 s on 16 vCPUs (Intel Xeon).", "Together these used 13 vCPU-minutes."]}}